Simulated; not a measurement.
{"formula": "NaCd2Cl5", "space_group": "Cmcm", "property": "orbital make-up of the electronic states", "method": {"name": "r²SCAN+rVV10, with Löwdin's projections of the states", "program": "our DFT code", "known_error": "In our tests on 61 crystals, our DFT code and VASP agreed within 0.05 eV on a centre and 1 point on a share nine times in ten, but another choice of orbitals often changes a share by 10 to 60% of itself, and typically moves a centre by 0.1 eV, or by 0.3 for an early metal's d and 0.7 for a metal's p."}, "notes": ["Our DFT code projects the states on free atoms' orbitals, made orthogonal by Löwdin's method, and our own script averages over energy, so counts and shares are approximate.", "A shell's centre is the mean energy of the middle 80% of its filled states, over all its element's atoms, and its marks are the means around their 10% and 90% points. Its count includes its share of the bonds, so a formally empty shell has one too.", "In our tests against measurement (in arXiv:1505.05245 and arXiv:2007.11150), r²SCAN put the d states of Zn and Cd 1.6 to 3.2 eV too high.", "Energies are from the valence-band top, and states are counted down to −17 eV. A shell may have gaps between its marks, so its centre is a mean and needn't be a level. Weight in a distant band can pull a mark far out, and the centre too.", "The shares of the highest filled and the lowest empty state are means over any states that are degenerate with them. Those within 0.3 eV can differ, since a flatter band nearby can outweigh that state.", "The remaining notes are on the crystal's structure and ground state.", "The gap of a halide in r²SCAN+rVV10 is typically 25 to 35% too narrow, by our tests."], "caution": "Some of these results are doubtful; see the notes after them.", "structure": {"cell": {"a": 5.269, "b": 12.614, "c": 12.892}, "sites": [["Na", "4c", 0, 0.2205, 0.25], ["Cd", "8f", 0, 0.1393, 0.5585], ["Cl", "4c", 0, 0.7799, 0.25], ["Cl", "8f", 0, 0.0519, 0.1213], ["Cl", "8f", 0, 0.3242, 0.0512]], "relaxed_in": "r²SCAN+rVV10", "starting_structure": "a calculated one from the Alexandria database"}, "values": {"filled_shells": {"Cd 4d": {"electrons_per_atom": 10.0, "centre_eV": -6.8, "lower_mark_eV": -7.1, "upper_mark_eV": -6.3}, "Cl 3p": {"electrons_per_atom": 5.7, "centre_eV": -1.61, "lower_mark_eV": -3.4, "upper_mark_eV": -0.5}}, "shares_within_0.3_eV_of_the_valence_band_top_percent": {"Cl 3p": 95, "Cd 4d": 4, "the rest": 1}, "shares_within_0.3_eV_of_the_conduction_band_bottom_percent": {"Cl 3p": 13, "the rest": 87}, "shares_of_the_highest_filled_state_percent": {"Cl 3p": 95, "Cd 4d": 4, "the rest": 1}, "shares_of_the_lowest_empty_state_percent": {"Cl 3p": 10, "the rest": 90}}, "ground_state": {"method": "r²SCAN+rVV10", "program": "our DFT code", "energy_above_hull_meV_per_atom": 60, "magnetic_order": "none"}, "notes_on_the_results": {"notes": ["The rest of the states lies in shells that aren't named, such as most elements' outer s, or in no orbital, as between the atoms. At the conduction-band bottom it is so large that the named shells are a poor description. Most metals' empty p shells aren't projected on, so their neighbours' counts and shares take in part of that weight."]}, "run_times": {"this_property": ["Our DFT code, r²SCAN+rVV10 single point with density of states (16 atoms, 75 k-points, 720-point k-mesh for the density of states): 20 s on 16 vCPUs (AMD EPYC)."]}}